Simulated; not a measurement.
{"material": "amorphous SiO₂/largely crystalline HfO₂ with an oxide layer of 75% Gd and 25% Ba", "family": "dipole layers between amorphous silica and largely crystalline hafnia", "design": {"dopant": "Ba", "codopant": "Gd", "share": 75}, "added_cations_1e14_per_cm2": {"Ba": 1.81, "Gd": 5.44}, "method": "Learned potentials made this structure. NEP89 quenched the two films, and PET-MAD relaxed them, and then, with every mass set to 25 u, melted the middle of the stack at 5000 K, held it at 3200 K for 4.5 ps, cooled it to 1400 K in 9 ps and then to 100 K, and relaxed it. r²SCAN in VASP at 420 eV (PAW, Γ point, dipole correction) then relaxed it for up to 12 steps, towards 0.12 eV/Å. Atoms tagged 0 stayed where the potentials put them, and those tagged 2 moved as one body. A threshold shift is the vacuum step of a blank, which is the same stack with a layer of HfO₂, less this stack's. The learned potential is poor for open 4f shells, so it melted Y in place of Gd, and only the DFT relaxation tells the two apart. There Gd is trivalent, with its 4f electrons held in the core, so their levels are left out of the gap. Our DFT code has no PAW file of Eu, Gd or Yb with 4f in the core, so VASP calculated these cells. The undoped ones are our DFT code's.", "check_against_measurements": "This method missed its check: for six elements, differences between mean shifts were 0.32 V off, where 0.25 was allowed and predicting no change gives 0.44. That supports a large change's direction, and not its size. The other quantities are unchecked. No measured shift was compared for Ba. Measured with Gd alone, in other stacks: about −0.35 V from a cap of unknown dose, though +0.11 V without the gate's silicon overlayer (Caraveo-Frescas et al., Applied Physics Letters, 2012).", "limits": "There is no silicon channel, gate metal or fixed charge, and the layer was put at the interface by hand. The potentials have no explicit long-range electrostatics. PET-MAD's energies favour large dipoles more than r²SCAN's do, so it probably exaggerates differences between layers. The slab's free faces can set its gap. The melt's height is fixed by an assumed volume for each oxide, which the added thickness mostly repeats.", "note": "This is one small glass. Its step scatters from glass to glass by 0.6 to 1.2 V, depending on the layer, so only the mean of many is a prediction. A state's shares are of its weight inside VASP's PAW spheres, and another division would give other shares.", "zero_of_the_shifts": "The blank only adds HfO₂ to HfO₂, which should shift nothing, yet its vacuum step lies 0.26 ± 0.05 V from that of the stack with no layer, for an unknown cause. So the zero of these shifts is unsure by about that much, and those from the blank were mostly more negative than the measured ones.", "threshold_shift_of_all_cells_V": {"mean": -0.857, "standard_error": 0.074, "cells": 128, "mean_from_the_stack_with_no_layer": -0.592}, "r2SCAN": {"vacuum_step_hafnia_less_silica_eV": -1.362, "slab_gap_eV": 4.371, "highest_filled_state_shares": {"O": 0.96, "Si": 0.0, "Hf": 0.02, "Ba": 0.02, "Gd": 0.01}, "lowest_empty_state_shares": {"O": 0.16, "Si": 0.0, "Hf": 0.71, "Ba": 0.01, "Gd": 0.12}, "threshold_shift_V": 0.411, "largest_force_left_eV_per_angstrom": 1.681, "dopants": {"Ba": {"effective_coordination_number": 5.16, "oxygen_bond_angstrom": 2.718, "share_of_its_oxygens_on_Si": 0.7, "share_of_its_oxygens_on_Hf": 0.5}, "Gd": {"effective_coordination_number": 5.46, "oxygen_bond_angstrom": 2.296, "share_of_its_oxygens_on_Si": 0.36, "share_of_its_oxygens_on_Hf": 0.75}}, "Si_O_Si_bridges": 42, "oxygens_on_one_Si": 12, "O_O_bonds": 0}, "structure_from_the_learned_potentials": {"cell_angstrom": [10.5, 10.5, 29.0], "elements": "O O O O Si O O Si O O O Si O O Si O O Si O O O O O O O O O O Si O Si O Si O O Si O Si O O O O Si O Si O O Si O O Si Si Si O O Si O O O O O Si Si O Si Si O Si Si Si O O O O O O O O O O Hf Hf Hf Hf Hf O Hf O O Hf Hf O O O O O O O O Hf O O O Hf Hf O Hf O O Hf Hf O Hf O O Hf O O O O O O Hf O O Hf Hf Hf O O Hf Hf Hf O Hf O O O O O O O O O O Ba O Gd O O Gd O O Gd Gd O O Gd O O Ba O Gd", "tags": "0100001010110000100011001011011001110111011010101010100011111110001101102121212122212111221212222211221212211112222121111221121121112222111112211111111111111111111", "positions_angstrom": [[1.927, 1.31, 7.478], [7.948, 8.844, 12.072], [3.949, 4.829, 5.707], [0.362, 1.265, 5.357], [1.901, 1.433, 5.845], [4.692, 8.739, 5.223], [6.345, 6.45, 12.037], [2.369, 4.428, 5.837], [9.324, 4.149, 16.402], [0.579, 6.617, 7.28], [6.648, 4.489, 16.33], [4.874, 5.955, 12.584], [9.398, 4.539, 7.058], [5.057, 4.369, 7.907], [8.849, 8.543, 5.902], [2.846, 0.21, 5.33], [0.634, 9.232, 12.03], [0.757, 1.27, 8.594], [10.086, 7.746, 5.181], [2.122, 8.178, 5.702], [8.737, 0.832, 12.151], [8.581, 5.53, 11.02], [7.41, 8.107, 5.27], [7.438, 3.297, 8.283], [5.575, 2.602, 9.846], [5.612, 6.641, 6.516], [4.75, 8.047, 9.496], [2.197, 8.188, 10.151], [5.364, 5.053, 6.476], [0.073, 4.021, 11.794], [3.433, 3.204, 12.057], [6.166, 9.104, 7.341], [8.04, 3.655, 6.806], [2.484, 3.871, 10.893], [0.369, 5.033, 9.406], [8.673, 8.445, 9.098], [9.86, 1.13, 7.79], [7.879, 3.397, 16.367], [4.063, 1.724, 11.53], [0.674, 2.516, 9.595], [2.357, 2.89, 5.283], [8.152, 9.911, 9.683], [7.176, 6.218, 10.657], [6.804, 4.389, 5.995], [0.928, 3.875, 10.412], [1.598, 4.3, 7.292], [4.032, 9.346, 11.707], [5.981, 8.136, 6.033], [6.435, 0.633, 11.365], [1.528, 5.65, 5.082], [5.19, 1.163, 10.452], [9.491, 1.085, 6.202], [6.099, 3.831, 9.001], [8.904, 10.156, 5.751], [3.611, 9.394, 7.529], [0.962, 7.053, 5.763], [4.636, 4.297, 12.397], [10.111, 8.21, 9.8], [7.55, 7.375, 9.595], [0.964, 10.475, 9.572], [6.303, 5.095, 9.932], [7.884, 10.244, 11.287], [3.696, 8.099, 10.786], [8.875, 8.168, 7.476], [4.966, 9.235, 8.42], [0.256, 5.11, 7.796], [3.787, 6.685, 11.618], [9.288, 4.941, 12.326], [3.306, 9.262, 5.929], [0.864, 9.072, 10.424], [4.99, 0.157, 9.231], [8.444, 2.309, 5.982], [2.587, 6.582, 23.856], [2.607, 0.324, 20.231], [2.583, 1.333, 23.859], [2.536, 8.236, 16.021], [6.085, 9.022, 23.915], [9.534, 2.754, 19.862], [4.332, 1.372, 21.905], [4.496, 0.318, 18.227], [9.585, 5.211, 22.384], [4.335, 2.625, 23.489], [0.836, 7.874, 23.486], [9.656, 4.266, 18.534], [7.834, 7.875, 23.486], [2.434, 5.41, 16.407], [0.804, 6.997, 19.885], [9.448, 0.29, 20.215], [7.834, 1.375, 21.904], [0.835, 2.624, 23.487], [0.886, 1.701, 19.738], [2.586, 9.022, 23.918], [9.901, 6.144, 13.206], [0.836, 4.096, 22.098], [0.831, 1.373, 21.903], [2.585, 3.774, 23.916], [9.584, 6.579, 23.857], [7.832, 6.624, 21.902], [7.786, 2.993, 18.017], [7.146, 10.417, 15.72], [6.083, 6.581, 23.856], [9.585, 3.77, 23.91], [6.096, 8.005, 20.032], [2.587, 10.461, 22.39], [1.113, 6.962, 16.615], [6.085, 1.332, 23.859], [6.085, 5.211, 22.386], [7.839, 8.164, 18.144], [9.587, 5.469, 20.256], [7.879, 6.907, 19.846], [4.325, 1.656, 19.742], [7.834, 9.348, 22.099], [6.085, 10.461, 22.389], [9.586, 9.019, 23.91], [6.086, 3.773, 23.913], [7.784, 1.56, 19.729], [4.333, 6.622, 21.9], [4.502, 5.67, 18.124], [9.583, 8.03, 20.071], [0.691, 5.731, 18.276], [6.083, 5.459, 20.196], [4.335, 4.095, 22.099], [4.334, 7.873, 23.486], [9.913, 7.015, 15.711], [2.618, 2.813, 19.922], [7.835, 2.625, 23.487], [6.01, 9.382, 18.52], [6.043, 4.275, 18.494], [4.335, 9.346, 22.1], [2.638, 5.467, 20.118], [2.642, 4.309, 18.428], [4.32, 6.909, 19.803], [9.586, 10.46, 22.387], [0.839, 9.347, 22.1], [2.585, 5.21, 22.386], [7.834, 4.097, 22.098], [6.176, 0.202, 20.207], [7.924, 5.621, 18.262], [4.334, 3.154, 18.156], [2.569, 8.002, 20.009], [0.817, 0.448, 18.206], [9.585, 1.328, 23.859], [0.834, 6.622, 21.902], [0.784, 8.238, 18.12], [6.053, 0.544, 14.26], [0.775, 3.963, 14.54], [0.914, 3.224, 18.161], [7.894, 6.941, 16.349], [4.766, 6.371, 14.146], [4.367, 8.184, 18.178], [9.57, 9.587, 18.447], [7.834, 2.057, 15.464], [6.098, 8.764, 16.336], [9.593, 8.344, 13.271], [7.31, 2.05, 13.144], [6.118, 2.765, 19.923], [7.576, 0.286, 17.917], [2.607, 9.575, 18.378], [8.419, 3.923, 13.225], [2.631, 2.748, 13.367], [3.403, 0.015, 13.596], [8.585, 9.272, 15.145], [4.262, 6.936, 16.147]]}, "structure_after_r2SCAN": {"cell_angstrom": [10.5, 10.5, 29.0], "elements": "O O O O Si O O Si O O O Si O O Si O O Si O O O O O O O O O O Si O Si O Si O O Si O Si O O O O Si O Si O O Si O O Si Si Si O O Si O O O O O Si Si O Si Si O Si Si Si O O O O O O O O O O Hf Hf Hf Hf Hf O Hf O O Hf Hf O O O O O O O O Hf O O O Hf Hf O Hf O O Hf Hf O Hf O O Hf O O O O O O Hf O O Hf Hf Hf O O Hf Hf Hf O Hf O O O O O O O O O O Ba O Gd O O Gd O O Gd Gd O O Gd O O Ba O Gd", "tags": "0100001010110000100011001011011001110111011010101010100011111110001101102121212122212111221212222211221212211112222121111221121121112222111112211111111111111111111", "positions_angstrom": [[1.927, 1.31, 7.478], [8.019, 9.085, 12.044], [3.949, 4.829, 5.707], [0.362, 1.265, 5.357], [1.901, 1.433, 5.845], [4.692, 8.739, 5.223], [6.436, 6.271, 12.069], [2.369, 4.428, 5.837], [8.741, 4.363, 15.814], [0.579, 6.617, 7.28], [6.009, 4.25, 15.506], [4.912, 5.721, 12.381], [9.398, 4.539, 7.058], [5.057, 4.369, 7.907], [8.849, 8.543, 5.902], [2.846, 0.21, 5.33], [0.672, 9.362, 12.041], [0.757, 1.27, 8.594], [10.086, 7.746, 5.181], [2.122, 8.178, 5.702], [8.662, 1.141, 11.891], [8.78, 5.606, 11.077], [7.41, 8.107, 5.27], [7.438, 3.297, 8.283], [5.631, 2.664, 9.942], [5.612, 6.641, 6.516], [4.775, 8.076, 9.503], [2.248, 8.212, 10.223], [5.364, 5.053, 6.476], [0.298, 4.134, 11.797], [3.41, 3.046, 11.915], [6.166, 9.104, 7.341], [8.04, 3.655, 6.806], [2.612, 3.827, 10.702], [0.371, 5.018, 9.392], [8.751, 8.455, 9.082], [9.86, 1.13, 7.79], [7.404, 3.426, 15.685], [3.955, 1.561, 11.31], [0.63, 2.489, 9.627], [2.357, 2.89, 5.283], [8.251, 9.938, 9.573], [7.337, 6.194, 10.69], [6.804, 4.389, 5.995], [1.013, 3.868, 10.36], [1.598, 4.3, 7.292], [4.155, 9.078, 11.867], [5.981, 8.136, 6.033], [6.41, 0.553, 11.12], [1.528, 5.65, 5.082], [5.17, 1.157, 10.313], [9.491, 1.085, 6.202], [6.12, 3.853, 9.0], [8.904, 10.156, 5.751], [3.611, 9.394, 7.529], [0.962, 7.053, 5.763], [4.748, 4.042, 12.248], [10.186, 8.222, 9.806], [7.68, 7.375, 9.663], [1.015, 10.468, 9.534], [6.474, 5.106, 9.899], [7.958, 10.405, 11.127], [3.75, 8.009, 10.806], [8.875, 8.168, 7.476], [4.966, 9.235, 8.42], [0.256, 5.11, 7.796], [3.868, 6.455, 11.389], [9.546, 5.047, 12.368], [3.306, 9.262, 5.929], [0.917, 9.119, 10.452], [4.98, 0.221, 9.072], [8.444, 2.309, 5.982], [1.844, 6.459, 22.94], [1.83, 0.106, 19.349], [1.84, 1.21, 22.943], [1.296, 7.696, 14.891], [5.342, 8.899, 22.998], [8.84, 2.568, 19.172], [3.589, 1.249, 20.988], [3.692, 0.134, 17.347], [8.843, 5.088, 21.468], [3.592, 2.503, 22.573], [0.093, 7.751, 22.57], [8.945, 4.119, 17.898], [7.091, 7.752, 22.57], [1.503, 4.979, 15.629], [0.056, 6.854, 18.977], [8.764, 0.087, 19.25], [7.091, 1.252, 20.988], [0.092, 2.501, 22.571], [0.125, 1.453, 18.839], [1.843, 8.9, 23.002], [10.166, 6.208, 13.328], [0.094, 3.973, 21.182], [0.088, 1.251, 20.986], [1.843, 3.651, 23.0], [8.841, 6.456, 22.94], [7.089, 6.502, 20.986], [7.207, 2.881, 17.257], [6.778, 10.653, 15.026], [5.34, 6.458, 22.94], [8.842, 3.647, 22.994], [5.27, 7.872, 19.123], [1.845, 10.338, 21.474], [-0.077, 6.458, 15.623], [5.342, 1.21, 22.943], [5.342, 5.088, 21.469], [6.952, 8.044, 17.31], [8.853, 5.376, 19.444], [7.086, 6.837, 18.974], [3.61, 1.472, 18.851], [7.092, 9.225, 21.182], [5.342, 10.338, 21.473], [8.843, 8.896, 22.994], [5.343, 3.65, 22.997], [7.127, 1.358, 18.906], [3.59, 6.5, 20.983], [3.752, 5.418, 17.276], [8.842, 7.836, 19.038], [-0.03, 5.483, 17.503], [5.266, 5.288, 19.346], [3.592, 3.973, 21.183], [3.592, 7.75, 22.57], [8.618, 7.326, 15.164], [1.878, 2.567, 19.036], [7.093, 2.503, 22.571], [5.286, 9.279, 17.533], [5.33, 4.076, 17.694], [3.592, 9.223, 21.184], [1.927, 5.272, 19.277], [1.879, 4.067, 17.643], [3.617, 6.73, 18.907], [8.844, 10.338, 21.471], [0.096, 9.224, 21.184], [1.843, 5.088, 21.47], [7.092, 3.974, 21.181], [5.422, 0.047, 19.308], [7.068, 5.435, 17.534], [3.601, 2.947, 17.315], [1.868, 7.788, 19.072], [0.162, 0.26, 17.25], [8.842, 1.206, 22.943], [0.091, 6.499, 20.986], [0.094, 7.884, 17.098], [5.748, 1.021, 13.634], [0.092, 2.632, 14.368], [0.132, 2.985, 17.366], [6.623, 6.681, 15.476], [4.68, 6.073, 13.947], [3.669, 7.948, 17.11], [8.887, 9.325, 17.271], [7.663, 2.165, 14.76], [5.56, 9.099, 15.436], [9.619, 8.421, 13.307], [6.981, 2.475, 12.501], [5.403, 2.581, 19.021], [6.864, 0.272, 17.12], [1.845, 9.334, 17.49], [8.619, 3.997, 13.16], [2.519, 2.622, 13.16], [3.356, -0.041, 13.553], [8.585, 9.998, 14.861], [3.096, 6.531, 15.394]]}, "run_times": ["melt and quench of 2 cells with the learned potential PET-MAD, 64 runs (163 atoms): 2,073 to 5,103 s each on 4 vCPUs (AMD EPYC, Intel Xeon).", "r²SCAN relaxation in VASP, 128 runs (163 atoms): 1,079 to 4,768 s each on 16 vCPUs (AMD EPYC, Intel Xeon).", "HSE06 single point in VASP, 4 runs (163 atoms): 1,829 to 2,457 s each on 16 vCPUs (AMD EPYC, Intel Xeon)."]}